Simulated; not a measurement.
{"formula": "SnS2", "space_group": "Fd-3m", "property": "point defect", "of": {"defect": "Nb on Sn's site"}, "method": {"name": "HSE06 supercell at one k-point, with the atoms held where r²SCAN left them after a search in PBEsol, and corrected for its size", "program": "VASP 6.6.1, with our DFT code for the band gap and the permittivities, and pydefect 0.10.1 for the correction", "known_error": "Twenty donors' levels were 0.13 eV from measured ones on average, but the eight deeper than 0.1 eV were 0.3 off and the worst 1.2."}, "notes": ["VASP then ran HSE06 on six of the defect's structures and on the perfect cell, with the atoms held. Those are the states that were stable in r²SCAN or might become so, with any other spin that lay lowest in PBEsol but that neither of the two could hold, and the hybrid hasn't tested any other charge. The valence-band top is the perfect cell's highest level, moved by r²SCAN's step from its k-point to the true top, and the gap of 2.1 eV is HSE06's by our DFT code. These values leave out spin–orbit coupling, which hardly changes the ground state's gap.", "Each charge's spin was chosen at a k-point that splits degenerate levels, and in PBEsol unless another came close there, so a higher one may be the true one. Only the nearest neighbours are listed, so longer bonds may be left out.", "The remaining notes are on the crystal's structure and ground state.", "The gap in r²SCAN is typically 20 to 30% too narrow, by our tests."], "caution": "Some of these results are doubtful; see the notes after them.", "structure": {"origin_choice": 2, "cell": {"a": 10.44}, "sites": [["Sn", "16c", 0, 0, 0], ["S", "32e", 0.2469, 0.2469, 0.2469]], "relaxed_in": "r²SCAN", "starting_structure": "a calculated one from the Materials Project"}, "values": {"host_band_gap_eV": 2.08, "stable_charges": [1, 0, -1], "further_charges_may_be_stable": true, "transition_levels": [{"charges": "+1/0", "above_valence_band_eV": 1.27, "below_conduction_band_eV": 0.81}, {"charges": "0/-1", "above_valence_band_eV": 1.66, "below_conduction_band_eV": 0.42}]}, "ground_state": {"method": "r²SCAN", "program": "our DFT code", "energy_above_hull_meV_per_atom": 0, "magnetic_order": "none"}, "notes_on_the_results": {"notes": ["Charges from +2 to −3 were calculated, in a supercell of 48 atoms whose images lie 10.4 Å apart. There, at one mean-value k-point, away from Γ, VASP relaxed 24 defect structures with PBEsol, and then, with r²SCAN, the best at each charge that the defect held. A relaxation stops, often at its first step in the second functional, once it is predicted to gain under 4 meV more in the first or 8 meV in the second, and that gain is counted. One that runs out of steps may have up to 50 meV left. The size correction (after Kumagai and Oba) uses a static permittivity of 12.6.", "A charge of +2 isn't counted, since in r²SCAN the last carrier at +2 lies on the host, and is repelled by the defect.", "As the Fermi level rises through the gap, the defect's charge seems to go from +2 to +1, then 0, then −1. (+2/+1) isn't settled, and came out 0.01 eV above the valence-band top and 2.06 eV below the conduction-band bottom. (+1/0) lies 1.27 eV above the valence-band top and 0.81 eV below the conduction-band bottom. (0/−1) lies 1.66 eV above the valence-band top and 0.42 eV below the conduction-band bottom.", "Counting from the valence-band top, the study from r²SCAN's energies, in the same gap, has (+2/+1) at 0.09 eV; (+1/0) at 1.36 eV; (0/−1) at 1.68 eV. Not all of that study's levels are settled.", "At a charge of +1, it has 6 S at 2.33 to 2.76 Å, where Sn had 6 S at 2.58 Å, and lies 0.4 Å off the site. At a charge of 0, with one unpaired electron and 67% of the atoms' spin on one Nb, it has 6 S at 2.37 to 2.72 Å, where Sn had 6 S at 2.58 Å, and lies 0.3 Å off the site. At a charge of +2, with one unpaired electron and 75% of the atoms' spin on two S, it has 6 S at 2.35 to 2.69 Å, where Sn had 6 S at 2.58 Å, and lies 0.5 Å off the site. At a charge of −1, with two unpaired electrons and 65% of the atoms' spin on one Nb, it has 6 S at 2.53 Å, where Sn had 6 S at 2.58 Å.", "Where Nb has a partly filled d or f shell, its levels are less sure, since its structures and spins come from semilocal functionals, and a hybrid too can misplace such a shell. That near the valence-band top, and at so high a charge, (+2/+1) may not lie in the gap at all, given the error of the correction for the cell's size.", "Another form of this crystal is 4 meV per atom lower, so this one may be unstable to a distortion that this supercell can't hold."]}, "run_times": {"this_property": ["Our DFT code, HSE06 single point (12 atoms, 3×3×3 k-mesh): 15 s on 16 vCPUs (AMD EPYC).", "Our DFT code, HSE06 single point with band energies (12 atoms, 3×3×3 k-mesh, bands at 1 k-point): 16 s on 16 vCPUs (AMD EPYC).", "Our DFT code, r²SCAN single point with band energies (12 atoms, 4×4×4 k-mesh, bands at 4 k-points): 7 s on 4 vCPUs (Intel Xeon 6975P-C).", "Our DFT code, r²SCAN DFPT Γ-point phonons, permittivity and Born charges with their ground state (12 atoms, 4×4×4 k-mesh, further k-points of its own for the field's response): 62 s on 4 vCPUs (Intel Xeon 6975P-C).", "pydefect, finite-size charge corrections, 43 runs: 2 to 4 s each on 4 vCPUs, summing to 1.7 min.", "Its runs, timed or not, include those on the perfect crystal, and the semilocal search for the defect's structures."]}}